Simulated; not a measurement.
{"formula": "NaPdPtO4", "space_group": "Imma", "property": "magnetic ground state among collinear orders", "method": {"name": "r²SCAN", "program": "dft", "known_error": "On insulators without a U in our tests, it told rightly whether a magnet has a net moment or is an antiferromagnet in 124 of 135, missed measured ordered moments by 0.4 μB on average, and gave an order to 9 of 22 that really have none. Its competing phases and elements may have used any of our builds. Put on one zero, their energies agreed within 0.13 meV per atom in nine of ten, but about one magnetic run in fifty ended in another state."}, "notes": ["The moments are spins alone, and a site's is that within a sphere whose radius is about 0.4 of its atom's shortest bond.", "A label such as O2 counts that element's sites, in the structure's order.", "The values with spin–orbit coupling rest on a further run, with no atom moved and the spins started along c. All the others leave it out."], "caution": "Some of these results are doubtful; see the notes after them.", "structure": {"cell": {"a": 6.096, "b": 6.227, "c": 9.413}, "sites": [["Na", "4e", 0, 0.25, 0.6407], ["Pd", "4c", 0.25, 0.25, 0.25], ["Pt", "4a", 0, 0, 0], ["O", "8h", 0, 0.0361, 0.213], ["O", "8i", 0.2118, 0.25, 0.0046]], "relaxed_in": "r²SCAN", "starting_structure": "a calculated one from the Alexandria database"}, "values": {"magnetic_order": "antiferromagnetic", "kind_of_order_is_decided_in_this_method": true, "net_moment_μB_per_formula_unit": 0.0, "site_moments_μB": {"Pd": [0.53, -0.53], "O2": [0.16, -0.16]}, "with_spin_orbit": {"sizes_of_spin_moments_μB": {"Pd": 0.53, "O": {"from": 0.02, "to": 0.16}}}, "without_it_on_the_same_k_points": {"sizes_of_spin_moments_μB": {"Pd": 0.53, "O": {"from": 0.02, "to": 0.16}}}, "list_of_orders": [{"order": "the ground state's order (spins opposed in none of the Pd–Pd pairs at 3.05 Å, all at 5.64 Å and none at 6.23 Å)", "energy_meV_per_magnetic_atom": -10.3}, {"order": "spins opposed in all of the Pd–Pd pairs at 3.05 Å, none at 5.64 Å and none at 6.23 Å", "energy_meV_per_magnetic_atom": -6.9}, {"order": "spins opposed in none of the Pd–Pd pairs at 3.05 Å, half at 5.64 Å and all at 6.23 Å", "energy_meV_per_magnetic_atom": -5.2}, {"order": "spins opposed in half of the Pd–Pd pairs at 3.05 Å, half at 5.64 Å and none at 6.23 Å", "energy_meV_per_magnetic_atom": -3.8}, {"order": "parallel spins", "energy_meV_per_magnetic_atom": 0}]}, "ground_state": {"method": "r²SCAN", "program": "dft", "energy_above_hull_meV_per_atom": 22}, "notes_on_the_results": {"notes": ["By their coarse meshes of k-points, the list's energies can be several meV off.", "Spins are parallel out to 3.05 Å, and opposed in all of the Pd–Pd pairs at 5.64 Å and in none at 6.10 Å. The spins form alternating (001) layers, 4.7 Å apart.", "This is the lowest state found from nine collinear starts. The list's distances and energies, per Pd, are from rougher runs with fewer k-points, on the structure relaxed from parallel spins. With the full k-points, and relaxed only where that promised a gain, this state lies 10.3 meV per Pd below parallel spins. Relaxing this order promised next to no gain, so its structure is the one to which the parallel start relaxed. The list leaves out further states, from −3.8 up.", "Without a U, the gap in r²SCAN of a compound with moments on an open d shell can be several times too narrow."]}}